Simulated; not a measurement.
{"formula": "SrCd(OH)2Cl2", "space_group": "P3m1", "property": "band gap", "method": {"name": "HSE06, without phonons or spin–orbit coupling, but for the values that name the coupling", "program": "dft", "known_error": "In our tests on crystals other than halides to which it gave 4 to 6 eV, HSE06 missed 14 measured band gaps by 0.4 eV on average, nearly always too narrow, and 28 edges of absorption by as much, either way."}, "values": {"band_gap_eV": 4.74, "gap_type": "indirect", "valence_top_at": "L", "conduction_bottom_at": "Γ", "least_direct_gap_eV": 4.92, "least_direct_gap_at": "Γ", "band_gap_with_spin_orbit_eV": 4.74}, "structure": {"cell": {"a": 3.91, "c": 9.817}, "sites": [["Sr", "1a", 0, 0, 0], ["Cd", "1b", "1/3", "2/3", 0.4963], ["O", "1c", "2/3", "1/3", 0.0818], ["O", "1c", "2/3", "1/3", 0.5569], ["H", "1c", "2/3", "1/3", 0.1803], ["H", "1c", "2/3", "1/3", 0.6556], ["Cl", "1a", 0, 0, 0.3276], ["Cl", "1b", "1/3", "2/3", 0.8037]], "relaxed_in": "r²SCAN+rVV10", "starting_structure": "a calculated one from the Open Quantum Materials Database"}, "ground_state": {"method": "r²SCAN+rVV10", "program": "dft", "energy_above_hull_meV_per_atom": 34, "band_gap_eV": 3.77, "magnetic_order": "none"}, "notes_on_the_results": {"notes": ["Spin–orbit coupling doesn't change the gap in r²SCAN on this structure, and so is taken not to change HSE06's."]}, "run_times": {"this_property": ["HSE06 single point with band energies (8 atoms, 50 k-points, bands at 5 k-points): 21 s on 16 vCPUs (Intel Xeon).", "r²SCAN single point, 2 runs (8 atoms): 8 s (72 k-points) and 13 s (400 k-points) on 4 vCPUs (Intel Xeon).", "r²SCAN single point with band energies, 2 runs (8 atoms, 72 k-points): 12 s (bands at 45 k-points) and 17 s (bands at 77 k-points) on 4 vCPUs (Intel Xeon).", "r²SCAN+SOC single point with band energies (8 atoms, 72 k-points, with a search for the band edges over many further k-points): 27 s on 16 vCPUs (Intel Xeon).", "Together these used 16 vCPU-minutes.", "Of these, the runs added for a study of the band edges with spin–orbit coupling (methods run: r²SCAN, r²SCAN+SOC) used 11 vCPU-minutes.", "A calculation may also rest on runs that weren't added for it."]}}